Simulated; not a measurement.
{"material": "amorphous Al₅₇Mg₃₃Si₁₀ oxide", "nominal_atomic_percent": {"Al": 23.9, "Mg": 13.84, "O": 58.07, "Si": 4.19}, "how_its_cells_were_made": "The learned potential PET-MAD-S 1.6 cooled 6 melts of about 100 atoms (starting temperature 3200 to 3500 K) at 70 to 77 K/ps, with its pressure corrected to DFT's, to 45% of their starting temperature, and then to 300 K in a few ps. VASP, in r²SCAN+rVV10 without spin, then relaxed each glass's atoms and volume at 0 K. Springs kept the hot anions from pairing. So fast a quench leaves more disorder than a real glass has, and the composition may really crystallise or unmix.", "cell": "Number 5 of 6. One cell's values scatter about the glass's.", "atoms_in_the_cell": {"Al": 24, "Mg": 14, "O": 58, "Si": 4}, "structure": {"method": "A learned potential's quench, last relaxed in r²SCAN+rVV10 by our DFT code.", "cubic_cell_side_angstrom": 10.47, "positions_angstrom": {"Al": [[3.73, 4.44, 8.26], [4.46, 1.71, 9.64], [10.25, 6.28, 4.38], [6.67, 7.8, 2.1], [7.66, 1.25, 9.18], [7.37, 1.22, 4.34], [2.92, 1.89, 6.94], [3.68, 8.13, 6.71], [5.12, 5.38, 5.85], [8.15, 5.49, 0.33], [8.33, 8.59, 4.78], [7.27, 5.81, 4.5], [9.53, 3.59, 5.3], [0.24, 3.06, 0.68], [0.76, 6.05, 1.37], [1.82, 7.02, 9.21], [4.5, 4.38, 3.01], [4.6, 7.52, 9.11], [8.05, 2.45, 1.54], [9.54, 7.81, 9.91], [8.61, 9.65, 7.75], [4.56, 1.56, 4.29], [2.2, 3.01, 4.01], [8.69, 3.92, 8.46]], "Mg": [[0.88, 9.26, 3.29], [5.9, 2.4, 7.11], [3.32, 8.33, 1.37], [5.34, 1.1, 1.74], [6.23, 9.55, 6.41], [0.31, 7.73, 6.65], [2.45, 6.38, 4.43], [5.66, 4.86, 0.15], [1.02, 4.7, 7.25], [7.23, 6.96, 7.76], [6.43, 9.44, 9.88], [0.38, 1.56, 8.79], [2.95, 4.78, 0.25], [10.33, 1.56, 3.59]], "O": [[10.14, 9.56, 6.81], [3.14, 1.97, 5.19], [6.95, 0.0, 8.0], [8.91, 5.11, 4.45], [0.63, 3.24, 4.66], [2.36, 3.37, 7.55], [7.37, 10.0, 4.68], [9.91, 9.15, 0.45], [0.85, 6.05, 5.78], [3.02, 4.55, 3.95], [4.19, 3.46, 9.74], [8.44, 1.01, 0.48], [1.15, 1.59, 0.17], [5.72, 5.04, 4.12], [7.41, 9.26, 1.36], [7.52, 7.36, 3.67], [9.97, 8.01, 4.59], [9.59, 10.36, 2.7], [9.66, 2.82, 2.05], [4.59, 2.64, 2.93], [6.77, 5.92, 6.17], [6.87, 6.47, 0.98], [2.77, 8.28, 3.59], [0.86, 6.36, 3.05], [9.22, 0.63, 8.57], [9.92, 3.29, 9.58], [0.9, 0.19, 4.7], [2.22, 5.38, 8.81], [2.02, 8.83, 6.27], [9.64, 4.02, 6.99], [7.43, 3.9, 0.75], [5.41, 8.13, 7.68], [2.01, 7.01, 0.51], [8.1, 8.37, 9.07], [3.79, 6.53, 5.93], [1.24, 4.42, 1.01], [8.06, 5.49, 9.02], [3.03, 7.96, 8.43], [4.85, 8.48, 0.05], [9.66, 6.38, 0.6], [4.3, 1.38, 7.91], [3.64, 1.11, 0.63], [4.57, 9.1, 5.43], [1.85, 1.91, 2.62], [8.74, 2.14, 4.83], [7.36, 2.78, 8.36], [7.02, 1.63, 2.67], [4.8, 5.8, 9.1], [7.97, 8.36, 6.51], [1.99, 9.87, 1.66], [4.33, 5.16, 1.51], [0.22, 7.38, 8.63], [4.83, 4.05, 6.9], [6.03, 1.07, 10.2], [5.95, 1.62, 5.34], [5.09, 8.15, 2.77], [4.44, 0.08, 3.32], [1.55, 0.84, 7.28]], "Si": [[4.22, 9.01, 3.84], [1.05, 10.17, 6.21], [8.87, 10.06, 1.29], [2.16, 0.95, 1.31]]}}, "density": {"method": "The volume that VASP's r²SCAN+rVV10 gave after the learned potential's quench.", "known_error": "It was 4% from the measured density (root mean square) in 45 oxide glasses and dense films.", "g_per_cm3": 2.93}, "thermal_conductivity": {"method": "Calculated by the harmonic theory of Allen and Feldman, in r²SCAN+rVV10 without spin, by our plane-wave PAW DFT code. That relaxed the cell's atoms again at its volume, to 0.003 eV/Å, and found its force constants by perturbation theory, at 500 eV and Γ. They were interpolated to 4×4×4 wavevectors, with the long-ranged forces of the Born charges. A mode's diffusivity sums its couplings to the others by the heat flux, and we gave that sum's delta function a Gaussian's standard deviation of 1.4 meV, which is four spacings of the lower half of the modes. The modes have Bose–Einstein statistics, and the structure is frozen at every temperature. Anharmonicity, the long free paths of sound waves, any electrons' heat and a film's interfaces are left out.", "known_error": "It usually reads low, and it failed its check on films. For about 55 bulk oxide glasses at room temperature, it gave a median 0.8 of the measured value, and 0.65 to 1.1 for eight in ten. About a quarter of those were measured as diffusivities, which we multiplied by our own heat capacities. For 19 oxide and nitride films the median was 0.8 too, but that range was 0.5 to 1.6, and it predicted the changes between one laboratory's films no better than assuming none. In–Zn and In–Ga–Zn oxides read 0.45 to 0.75, and no oxide of Hf or Zr could be checked. Other temperatures are nearly unchecked, and the cold values can be much lower still, as Si₃N₄'s was at 100 K.", "at_300_k_w_per_m_k": 1.41, "along_x_y_and_z_at_300_k_w_per_m_k": [1.5, 1.32, 1.42], "by_temperature_w_per_m_k": {"100 K": 0.599, "150 K": 0.918, "200 K": 1.14, "250 K": 1.3, "300 K": 1.41, "400 K": 1.56, "500 K": 1.64, "600 K": 1.69}}, "dielectric_response": {"method": "Perturbation theory in r²SCAN+rVV10 by our DFT code, on a shifted 2×2×2 mesh, with the ions' part from the harmonic modes at Γ. One soft mode can dominate that part in a cell.", "known_error": "These weren't themselves checked against measurements. In 356 oxide cells both constants were a median 2% above those of a method in VASP, whose static constant erred by about 25% against measured oxides. That one was 1.6 to 1.8 times too high for five of nine films with much La or Zr, and only 0.4 to 0.6 of the four highest measured constants, those of Nb₂O₅, SrTa₂O₆, LaLuO₃ and a bismuth borate.", "electronic_dielectric_constant": 2.7, "static_dielectric_constant": 7.45, "mean_born_charges_e": {"Al": 2.61, "Mg": 2.04, "O": -1.79, "Si": 3.09}}, "run_times": ["r²SCAN+rVV10 relaxation, perturbation theory with a field and Allen–Feldman sums in our DFT code (100 atoms): 395 s on 16 vCPUs (AMD EPYC)."]}